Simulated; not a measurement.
{"formula": "Sc4RuCu2Zn", "space_group": "R-3m", "property": "Bader charges", "method": {"name": "r²SCAN, with Bader's analysis of the density", "program": "our DFT code", "known_error": "In our tests on over 100 crystals, our DFT code's and VASP's mean charges of an element differed by 0.01 e in the median, and by about 0.3 e at most, in perchlorates, where our DFT code's match a calculation with all the electrons."}, "notes": ["A Bader charge is not an oxidation state: in a salt it's usually smaller, and in an alloy it also counts how the atoms share the space.", "Our own script averages the atoms' charges, and gives any maximum of the density on a bond between two like atoms of a non-metal or metalloid to those atoms.", "Electrons between the atoms, as in an electride, count as an atom's unless the density has a maximum there."], "values": {"mean_charges_e": {"Sc": 1.49, "Ru": -2.09, "Cu": -1.28, "Zn": -1.3}, "mean_basin_volumes_Å3": {"Sc": 11.3, "Ru": 26.9, "Cu": 21.1, "Zn": 23.1}}, "structure": {"cell": {"a": 4.594, "c": 22.535}, "sites": [["Sc", "6c", 0, 0, 0.1209], ["Sc", "6c", 0, 0, 0.3717], ["Ru", "3a", 0, 0, 0], ["Cu", "6c", 0, 0, 0.2491], ["Zn", "3b", 0, 0, 0.5]], "relaxed_in": "r²SCAN", "starting_structure": "a calculated one from the Alexandria database"}, "ground_state": {"method": "r²SCAN", "program": "our DFT code", "energy_above_hull_meV_per_atom": 6, "magnetic_order": "none"}, "run_times": {"this_property": ["Our DFT code, r²SCAN single point with Bader charges (8 atoms, 864 k-points): 28 s on 4 vCPUs (AMD EPYC)."]}}